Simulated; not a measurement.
{"material": "amorphous SiO₂/largely crystalline HfO₂ with an oxide layer of 75% Nb and 25% Li", "family": "dipole layers between amorphous silica and largely crystalline hafnia", "design": {"dopant": "Li", "codopant": "Nb", "share": 75}, "added_cations_1e14_per_cm2": {"Li": 1.81, "Nb": 5.44}, "method": "Learned potentials made this structure. NEP89 quenched the two films, and PET-MAD relaxed them, and then, with every mass set to 25 u, melted the middle of the stack at 5000 K, held it at 3200 K for 4.5 ps, cooled it to 1400 K in 9 ps and then to 100 K, and relaxed it. r²SCAN at 500 eV (PAW, Γ point, dipole correction) then relaxed it for up to 12 steps, towards 0.12 eV/Å. Atoms tagged 0 stayed where the potentials put them, and those tagged 2 moved as one body. The undoped stacks' and crystalline oxides' values were calculated beforehand in the DFT code, with the same PAW files. A threshold shift is the vacuum step of a blank, which is the same stack with a layer of HfO₂, less this stack's.", "check_against_measurements": "This method missed its check: for six elements, differences between mean shifts were 0.32 V off, where 0.25 was allowed and predicting no change gives 0.44. That supports a large change's direction, and not its size. The other quantities are unchecked. No measured shift was compared for Li. No measured shift was compared for Nb.", "limits": "There is no silicon channel, gate metal or fixed charge, and the layer was put at the interface by hand. The potentials have no explicit long-range electrostatics. PET-MAD's energies favour large dipoles more than r²SCAN's do, so it probably exaggerates differences between layers. The slab's free faces can set its gap. The melt's height is fixed by an assumed volume for each oxide, which the added thickness mostly repeats.", "note": "This is one small glass. Its step scatters from glass to glass by 0.6 to 1.2 V, depending on the layer, so only the mean of many is a prediction. A state's shares are as the DFT code divides it among the atoms, and another division would give other shares.", "zero_of_the_shifts": "The blank only adds HfO₂ to HfO₂, which should shift nothing, yet its vacuum step lies 0.26 ± 0.05 V from that of the stack with no layer, for an unknown cause. So the zero of these shifts is unsure by about that much, and those from the blank were mostly more negative than the measured ones.", "threshold_shift_of_all_cells_V": {"mean": -0.38, "standard_error": 0.066, "cells": 128, "mean_from_the_stack_with_no_layer": -0.116}, "r2SCAN": {"vacuum_step_hafnia_less_silica_eV": -1.838, "slab_gap_eV": 3.051, "highest_filled_state_shares": {"O": 0.95, "Si": 0.0, "Hf": 0.05, "Nb": 0.01, "Li": 0.0}, "lowest_empty_state_shares": {"O": 0.31, "Si": 0.0, "Hf": 0.04, "Nb": 0.65, "Li": 0.0}, "threshold_shift_V": -0.106, "largest_force_left_eV_per_angstrom": 0.594, "dopants": {"Li": {"effective_coordination_number": 4.05, "oxygen_bond_angstrom": 2.035, "share_of_its_oxygens_on_Si": 0.56, "share_of_its_oxygens_on_Hf": 0.33}, "Nb": {"effective_coordination_number": 4.95, "oxygen_bond_angstrom": 1.943, "share_of_its_oxygens_on_Si": 0.39, "share_of_its_oxygens_on_Hf": 0.54}}, "Si_O_Si_bridges": 42, "oxygens_on_one_Si": 12, "O_O_bonds": 0}, "structure_from_the_learned_potentials": {"cell_angstrom": [10.5, 10.5, 29.0], "elements": "O O O O O Si Si O Si Si Si Si O O O O O O Si O O O Si O Si Si O Si Si O O O O O O Si O O O O Si O O O O Si Si Si O O O Si Si Si O O O O O O O Si O O O Si O O Si Si O O Hf Hf O Hf Hf O Hf O O O O O Hf O O O O Hf O O Hf Hf Hf Hf Hf O Hf O O Hf Hf O O O O O O O O Hf O O Hf O Hf O O O O O Hf O O Hf O O O O O Hf O O O O Hf O Hf O O O Hf O O O O O O O O Nb Li O O O O O Nb O Nb Nb O O O Li Nb Nb", "tags": "111000101010110100111100010011000101110011101011010100111101110001110000212121122211121111122121111122212111222222222221211111122122211121121222111111111111111111111111", "positions_angstrom": [[7.068, 0.731, 9.465], [1.966, 10.281, 10.93], [7.815, 10.333, 13.391], [3.056, 2.138, 5.335], [9.836, 2.84, 7.628], [6.588, 8.017, 8.585], [7.959, 9.432, 12.028], [6.633, 6.939, 7.381], [2.62, 9.126, 10.026], [5.746, 5.693, 6.893], [2.749, 5.33, 12.239], [9.728, 3.36, 6.074], [8.852, 9.931, 10.728], [10.46, 3.49, 14.449], [7.892, 8.933, 8.43], [0.008, 1.158, 12.139], [4.562, 0.267, 6.503], [6.863, 2.815, 7.568], [5.476, 8.132, 11.123], [10.424, 3.706, 11.709], [3.522, 3.901, 12.175], [6.264, 7.305, 9.969], [1.737, 2.535, 6.169], [1.404, 1.349, 7.245], [3.181, 6.99, 6.748], [1.902, 6.499, 9.355], [0.522, 5.616, 8.577], [4.098, 9.515, 7.369], [6.878, 1.898, 10.604], [2.56, 1.66, 12.657], [2.936, 9.624, 8.521], [5.341, 8.984, 8.258], [10.031, 4.957, 6.199], [8.424, 2.42, 10.796], [1.696, 6.51, 6.347], [10.008, 2.285, 11.073], [3.957, 8.569, 10.791], [1.46, 7.962, 9.895], [3.284, 7.019, 8.383], [5.412, 4.876, 8.254], [1.494, 0.525, 12.278], [0.377, 1.911, 9.744], [3.581, 6.139, 13.373], [1.871, 3.975, 6.938], [1.332, 5.29, 13.08], [6.883, 3.196, 5.973], [8.797, 7.013, 13.716], [10.447, 4.434, 13.149], [3.531, 8.483, 6.246], [7.365, 6.768, 14.453], [0.426, 2.668, 5.213], [2.131, 9.955, 15.007], [5.512, 3.273, 8.368], [0.095, 1.511, 8.201], [9.193, 5.474, 13.276], [5.625, 7.146, 12.354], [2.47, 5.724, 10.676], [1.878, 6.535, 16.421], [6.562, 4.777, 5.844], [1.497, 10.027, 13.536], [6.328, 1.581, 12.088], [8.354, 10.276, 9.186], [9.449, 0.382, 8.103], [4.343, 6.039, 6.168], [8.344, 2.953, 5.366], [3.475, 2.779, 13.336], [5.77, 2.881, 9.915], [8.573, 7.992, 12.443], [0.892, 5.282, 7.039], [4.426, 1.811, 6.126], [4.299, 2.592, 7.549], [5.72, 2.302, 5.278], [7.355, 1.742, 23.357], [0.331, 2.577, 19.606], [2.102, 0.598, 23.776], [0.149, 7.581, 19.791], [3.854, 1.749, 23.356], [4.418, 4.453, 19.151], [9.142, 10.496, 18.304], [2.099, 5.852, 23.784], [0.352, 3.002, 21.778], [9.102, 8.292, 23.726], [5.315, 3.559, 16.613], [2.187, 1.497, 19.911], [3.842, 2.591, 19.654], [5.607, 0.598, 23.78], [0.379, 5.825, 18.621], [10.219, 3.411, 17.808], [0.512, 0.915, 18.245], [7.492, 2.488, 19.783], [9.209, 1.372, 19.904], [0.349, 5.527, 21.969], [3.85, 7.002, 23.354], [9.416, 2.725, 16.003], [9.102, 9.66, 22.247], [2.29, 5.316, 18.495], [7.256, 7.894, 19.584], [2.222, 6.818, 19.873], [8.899, 5.123, 18.2], [9.172, 3.959, 20.096], [9.1, 5.85, 23.787], [0.351, 1.745, 23.357], [5.603, 9.663, 22.251], [5.522, 9.425, 19.694], [5.602, 5.854, 23.783], [1.994, 4.017, 20.029], [8.232, 4.242, 16.433], [8.838, 6.649, 19.743], [7.354, 0.277, 21.959], [5.601, 3.04, 23.731], [9.103, 3.037, 23.739], [2.101, 9.666, 22.248], [2.099, 8.293, 23.72], [0.351, 8.253, 21.767], [7.352, 6.999, 23.356], [0.351, 0.28, 21.961], [9.102, 4.409, 22.264], [7.361, 3.0, 21.778], [5.598, 8.294, 23.726], [0.141, 8.675, 18.115], [3.853, 8.254, 21.768], [7.577, 9.153, 17.996], [3.958, 7.908, 19.717], [2.192, 9.382, 20.117], [4.033, 6.497, 18.001], [5.913, 10.366, 17.71], [3.39, 8.889, 17.869], [7.357, 8.249, 21.77], [3.851, 5.526, 21.971], [7.304, 1.151, 18.272], [3.855, 0.28, 21.964], [5.602, 4.414, 22.261], [2.104, 3.04, 23.731], [5.597, 6.857, 20.098], [6.987, 4.134, 18.774], [5.608, 1.999, 20.173], [0.35, 7.001, 23.353], [5.572, 8.703, 16.469], [2.208, 0.008, 18.49], [9.101, 0.593, 23.777], [9.111, 9.201, 20.133], [7.354, 5.526, 21.97], [2.099, 4.413, 22.26], [3.854, 3.002, 21.774], [5.93, 0.748, 15.785], [6.943, 6.43, 17.885], [6.417, 9.39, 11.483], [9.155, 0.846, 16.466], [4.069, 1.126, 18.016], [6.078, 4.484, 13.573], [10.064, 7.604, 14.559], [5.572, 6.106, 13.902], [7.727, 4.491, 14.586], [2.763, 0.789, 15.704], [1.023, 9.445, 16.04], [9.341, 6.669, 16.853], [7.864, 2.479, 14.472], [3.257, 8.752, 14.954], [4.048, 7.799, 16.374], [4.908, 6.112, 15.792], [0.29, 7.607, 16.349], [3.85, 2.422, 16.188], [2.913, 3.456, 14.747], [4.744, 2.085, 14.089], [2.769, 3.384, 17.388], [2.35, 5.335, 14.842], [6.644, 1.249, 14.03], [5.624, 5.131, 17.781]]}, "structure_after_r2SCAN": {"cell_angstrom": [10.5, 10.5, 29.0], "elements": "O O O O O Si Si O Si Si Si Si O O O O O O Si O O O Si O Si Si O Si Si O O O O O O Si O O O O Si O O O O Si Si Si O O O Si Si Si O O O O O O O Si O O O Si O O Si Si O O Hf Hf O Hf Hf O Hf O O O O O Hf O O O O Hf O O Hf Hf Hf Hf Hf O Hf O O Hf Hf O O O O O O O O Hf O O Hf O Hf O O O O O Hf O O Hf O O O O O Hf O O O O Hf O Hf O O O Hf O O O O O O O O Nb Li O O O O O Nb O Nb Nb O O O Li Nb Nb", "tags": "111000101010110100111100010011000101110011101011010100111101110001110000212121122211121111122121111122212111222222222221211111122122211121121222111111111111111111111111", "positions_angstrom": [[7.105, 0.778, 9.381], [1.808, 10.162, 10.922], [7.822, 10.201, 13.296], [3.056, 2.138, 5.335], [9.836, 2.84, 7.628], [6.588, 8.017, 8.585], [8.005, 9.392, 11.888], [6.633, 6.939, 7.381], [2.592, 9.09, 10.015], [5.746, 5.693, 6.893], [2.835, 5.109, 12.012], [9.728, 3.36, 6.074], [8.935, 9.996, 10.672], [10.467, 3.441, 14.229], [7.892, 8.933, 8.43], [0.012, 1.203, 12.172], [4.562, 0.267, 6.503], [6.863, 2.815, 7.568], [5.482, 8.206, 11.085], [10.529, 3.732, 11.541], [3.401, 3.592, 11.966], [6.198, 7.273, 9.955], [1.737, 2.535, 6.169], [1.404, 1.349, 7.245], [3.181, 6.99, 6.748], [1.911, 6.449, 9.304], [0.522, 5.616, 8.577], [4.098, 9.515, 7.369], [6.931, 1.916, 10.533], [2.659, 1.318, 12.669], [2.936, 9.624, 8.521], [5.341, 8.984, 8.258], [10.031, 4.957, 6.199], [8.465, 2.439, 10.764], [1.696, 6.51, 6.347], [10.049, 2.282, 11.037], [3.953, 8.626, 10.792], [1.483, 7.876, 9.916], [3.284, 7.019, 8.383], [5.412, 4.876, 8.254], [1.404, 0.388, 12.298], [0.416, 1.863, 9.733], [3.848, 5.879, 12.971], [1.871, 3.975, 6.938], [1.498, 5.217, 12.967], [6.883, 3.196, 5.973], [8.898, 7.023, 13.556], [10.56, 4.444, 12.984], [3.531, 8.483, 6.246], [7.5, 6.702, 14.302], [0.426, 2.668, 5.213], [2.19, 9.724, 14.878], [5.512, 3.273, 8.368], [0.095, 1.511, 8.201], [9.385, 5.546, 13.062], [5.681, 7.489, 12.469], [2.528, 5.538, 10.489], [2.029, 6.266, 15.993], [6.562, 4.777, 5.844], [1.275, 9.922, 13.585], [6.378, 1.5, 11.987], [8.362, 10.285, 9.153], [9.449, 0.382, 8.103], [4.343, 6.039, 6.168], [8.344, 2.953, 5.366], [3.459, 2.575, 13.204], [5.792, 2.9, 9.912], [8.632, 7.952, 12.251], [0.892, 5.282, 7.039], [4.426, 1.811, 6.126], [4.299, 2.592, 7.549], [5.72, 2.302, 5.278], [7.36, 1.402, 22.945], [0.38, 2.207, 19.221], [2.108, 0.258, 23.364], [0.259, 7.384, 19.365], [3.86, 1.409, 22.944], [4.361, 4.32, 18.956], [9.069, 10.213, 17.891], [2.105, 5.512, 23.372], [0.357, 2.662, 21.366], [9.108, 7.952, 23.314], [5.341, 3.506, 16.502], [2.212, 1.176, 19.484], [3.809, 2.386, 19.231], [5.612, 0.258, 23.368], [0.471, 5.787, 18.033], [10.499, 3.194, 17.444], [0.494, 0.537, 17.857], [7.458, 2.206, 19.353], [9.19, 1.084, 19.478], [0.355, 5.187, 21.558], [3.855, 6.662, 22.942], [9.56, 2.453, 15.742], [9.108, 9.32, 21.835], [2.356, 5.008, 18.083], [7.388, 7.598, 19.21], [2.28, 6.487, 19.532], [9.01, 4.808, 17.898], [9.25, 3.639, 19.663], [9.105, 5.51, 23.375], [0.357, 1.405, 22.945], [5.609, 9.323, 21.839], [5.59, 9.084, 19.57], [5.607, 5.514, 23.371], [1.934, 3.743, 19.648], [8.18, 3.636, 16.426], [8.974, 6.348, 19.432], [7.36, -0.063, 21.547], [5.607, 2.7, 23.319], [9.108, 2.697, 23.327], [2.107, 9.326, 21.836], [2.104, 7.953, 23.308], [0.357, 7.913, 21.355], [7.358, 6.659, 22.944], [0.357, -0.06, 21.549], [9.107, 4.069, 21.852], [7.367, 2.66, 21.366], [5.604, 7.954, 23.314], [-0.28, 8.235, 17.584], [3.858, 7.914, 21.356], [7.484, 8.848, 17.645], [3.99, 7.623, 19.31], [2.064, 9.007, 19.516], [3.993, 6.315, 17.596], [5.809, 10.004, 17.366], [3.858, 8.812, 17.577], [7.362, 7.909, 21.358], [3.856, 5.186, 21.559], [7.226, 0.801, 17.938], [3.861, -0.06, 21.552], [5.608, 4.074, 21.85], [2.109, 2.7, 23.319], [5.682, 6.481, 19.43], [6.971, 4.05, 18.707], [5.594, 1.829, 19.773], [0.356, 6.661, 22.941], [5.615, 8.537, 15.857], [2.284, -0.224, 17.95], [9.106, 0.253, 23.365], [9.152, 8.915, 19.731], [7.359, 5.186, 21.558], [2.105, 4.073, 21.848], [3.859, 2.662, 21.362], [5.776, 0.756, 15.639], [7.227, 6.175, 17.455], [6.518, 9.434, 11.217], [9.13, 0.584, 16.084], [4.169, 0.91, 17.709], [6.39, 4.481, 13.197], [10.085, 7.724, 14.451], [5.758, 6.032, 13.637], [7.903, 4.417, 14.526], [2.802, 0.572, 15.564], [1.533, 9.018, 16.177], [9.57, 5.754, 16.029], [7.935, 2.37, 14.214], [3.321, 8.598, 14.48], [4.062, 7.629, 15.939], [4.948, 5.975, 15.435], [0.288, 7.104, 16.127], [4.119, 2.184, 15.942], [2.949, 3.23, 14.623], [4.837, 2.051, 13.896], [2.907, 3.062, 17.229], [2.584, 5.119, 14.612], [6.709, 1.151, 13.861], [5.719, 5.076, 17.706]]}, "run_times": ["melt and quench of 2 cells with the learned potential PET-MAD, 64 runs (168 atoms): 2,368 to 6,025 s each on 4 vCPUs (AMD EPYC, Intel Xeon).", "r²SCAN relaxation, 128 runs (168 atoms): 86 to 1,017 s each on 16 vCPUs (AMD EPYC, Intel Xeon).", "HSE06 single point, 4 runs (168 atoms): 381 to 480 s each on 16 vCPUs (AMD EPYC)."]}